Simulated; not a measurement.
{"formula": "FeRh4IrPt2", "space_group": "P2/m", "property": "electric field gradients and quadrupole couplings", "method": {"name": "r²SCAN", "program": "dft", "known_error": "These runs use the DFT code's usual PAW data, as the ground state did."}, "notes": ["The gradients are for atoms at rest. Vzz is the tensor's principal value of largest size. A coupling is the size of eQVzz/h, for the isotope's tabulated quadrupole moment Q (Stone, IAEA, INDC(NDS)-0833, 2021). A site's number counts its element's sites in the structure's order.", "Spin–orbit coupling is left out, which can move the gradients at and beside Ir and Pt. In our tests it moved some heavy elements' by next to nothing, and Bi's in Bi₂Se₃ by over half.", "The gradients are those of the magnetic state, whose order, uneven filling of the orbitals or slight distortion can give a site a gradient or an asymmetry that the structure's symmetry forbids. Where it makes a site's atoms differ, the largest is given. An NQR line leaves out the hyperfine field of that order, which would split it.", "The remaining notes are on the crystal's structure and ground state.", "r²SCAN puts the magnetic metals Cr, Fe and Co too low in energy beside many of their compounds, so one that has been made can seem unstable, most of all where that element is among its competing phases.", "r²SCAN can give a metal moments that are too large, or that the real one lacks, and can choose the wrong order."], "caution": "Some of these results are doubtful; see the notes after them.", "values": {"sites": {"Fe": {"Vzz_1e21_V_per_m2": -1.74, "asymmetry": 0.32}, "Rh1": {"Vzz_1e21_V_per_m2": 1.62, "asymmetry": 0.28}, "Rh2": {"Vzz_1e21_V_per_m2": 2.58, "asymmetry": 0.84}, "Ir": {"Vzz_1e21_V_per_m2": 7.5, "asymmetry": 0.11, "Vzz_axis": "at 31° to its shortest bond (to Rh)", "isotope": "191Ir", "quadrupole_coupling_size_MHz": 148, "highest_NQR_line_MHz": 74.2}, "Pt1": {"Vzz_1e21_V_per_m2": null}, "Pt2": {"Vzz_1e21_V_per_m2": 3.9, "asymmetry": 0.33}}}, "structure": {"cell": {"a": 4.662, "b": 2.72, "c": 9.016, "beta": 100.38}, "sites": [["Fe", "1a", 0, 0, 0], ["Rh", "2m", 0.2562, 0, 0.7596], ["Rh", "2n", 0.2401, 0.5, 0.2381], ["Ir", "1e", 0.5, 0.5, 0], ["Pt", "1f", 0, 0.5, 0.5], ["Pt", "1g", 0.5, 0, 0.5]], "relaxed_in": "r²SCAN", "starting_structure": "a calculated one from the Alexandria database"}, "ground_state": {"method": "r²SCAN", "program": "dft", "energy_above_hull_meV_per_atom": 63, "magnetic_order": "antiferromagnetic"}, "notes_on_the_results": {"notes": ["In 10²¹ V/m², Vzz comes out as +1.67 (asymmetry 0.76) at Pt1. That isn't given as a value, since it changes much with the k-points.", "At Ir, a coarser mesh of k-points changes the gradient by 7%.", "By Löwdin's projections in the DFT code, Ir's d orbitals hold 7.89 electrons, and dxy + dx²−y² − (dxz + dyz)/2 − dz² is +0.19, with z along the axis of Vzz. These counts move charge from anions to cations, so they compare only between sites with like neighbours, and to about 0.03 electron. A positive imbalance makes Vzz more positive, but uneven p orbitals, which aren't counted, often outweigh it.", "The gradient at Pt2 is what is left of large parts that cancel.", "The gradient at Ir is less sure than the known error says.", "At Fe, Rh1, Rh2 and Pt2, a coarser mesh of k-points may change the gradient by up to a quarter, or by 0.04 × 10²¹ V/m² where it is small.", "We haven't compared a gradient at Pt2 with measurement, so the known error doesn't cover it.", "Where the asymmetry is near 1, Vzz's sign and axis say little."]}, "run_times": {"this_property": ["r²SCAN single point with electric field gradients (16 atoms, 816 k-points, spin-polarised): 3.1 min on 16 vCPUs (Intel Xeon).", "r²SCAN single point with electric field gradients on a coarser k-mesh as a check (16 atoms, 432 k-points, spin-polarised): 91 s on 16 vCPUs (Intel Xeon).", "r²SCAN single point (16 atoms, 432 k-points, spin-polarised): 62 s on 16 vCPUs (AMD EPYC).", "Together these used 91 vCPU-minutes."]}}